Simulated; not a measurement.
{"material": "amorphous Y₀.₆Hf₀.₄O₁.₄₆N₀.₁₆ on monolayer WS₂", "family": "amorphous insulators on monolayer channels", "design": {"channel": "WS2", "host": "Y", "guest": "Hf", "share": 0.4, "nitrogen": 0.1}, "what": "one periodic stack of amorphous Y₀.₆Hf₀.₄O₁.₄₆N₀.₁₆ and monolayer WS₂, with two interfaces", "formula": "Hf17W12Y25H8N7O65S24", "method": "A stack is periodic, with one perfect trigonal prismatic sheet of 12 formula units between the two faces of a film of the insulator. The film was melted and quenched alone by the learned potential PET-MAD, with every mass set to 25 u, and four hydrogens on each face, which extra anions balance (two H₂O in an oxide). Restraints kept it within 21 Å, the anions apart, and each hydrogen on an anion near its face. That potential, with D3's dispersion, laid the sheet on the film and set the stack's height. Then r²SCAN+rVV10 relaxed its atoms for up to about eight steps at Γ, and r²SCAN at one other k-point lined up the sheet and the film's middle by the potentials at their atoms. The insulator's edges are medians over 6 cells of the glass alone, which PET-MAD quenched and r²SCAN relaxed. They are from PBE0 with 1/ε∞ of exact exchange, in one snapshot of PET-MAD's zero-point and 300 K vibrations. The sheet is cut from the 2H crystal, as r²SCAN+rVV10 relaxes that. Its edges are the free sheet's in HSE06, each moved as spin–orbit coupling moves r²SCAN's. The code is our DFT code, but for the crystal, the spin–orbit shifts and the glass's ε∞, which are VASP's.", "check_against_measurements": {"summary": "This method failed its check, against 20 barriers for holes by photoemission on MoS₂ and WS₂ of one or more layers. A change of insulator was 1.31 eV off (root mean square), where 0.5 was allowed and predicting no change gives 1.28. The values were 1.0 eV off, and the worst, one each of TiO₂ and ZnO, 2.5 eV. Three changes of channel on silica were 0.95 eV off, against 0.57. Six conduction edges by internal photoemission were from 0.4 eV too low to 1.4 eV too high. These figures are from before hydrogen was tethered to the anions in the melt. The channel's gap, which the barrier for electrons subtracts, is unchecked, as are the density, the permittivity and the bonds.", "properties": {}}, "caveats": ["The barriers rest on the dipoles of the film's faces, which the potential and the assumed amount of hydrogen set, and the standard errors leave that out. The potential feels no long-range field, and nothing keeps a film unpolarised. So a stack's barriers are for the film's middle, between faces whose own can differ by 2 eV. An insulator that is grown on a sheet may meet it quite differently, and its screening of the sheet's gap isn't included.", "A stack has a gap if r²SCAN gives it over 0.3 eV at its one k-point. The others are averaged in, and the mean is unsound if they are the majority.", "By our own rule, a cell is partly crystallised if its cations' strongest Bragg peak is over half a perfect crystal's. Glassy ones have 0.15 to 0.4 of it, and some lie between.", "The hybrid's gaps of these glasses can miss those of real films by about 2 eV either way. Silica's is 9.9 eV against a measured 8.9 (Afanas'ev and Stesmans, 2000).", "The quick quench leaves defects in some films, such as molecules of water, or silicon with under four anions."], "against_photoemission": "This very pair wasn't compared. In the check's Y₂O₃ on monolayer WS₂, the barrier for holes is 1.40 eV below one group's measured value. Nitrogen moves the valence edge, and this design may miss by another amount.", "this_stack": {"electron_barrier_ev": 2.773, "hole_barrier_ev": 0.286, "r2scan_gap_at_one_k_point_ev": 1.328}, "mean_of_all_stacks": {"electron_barrier_ev": 2.778, "hole_barrier_ev": 0.283, "percent_with_a_gap": 100.0}, "partly_crystallised": false, "strongest_bragg_peak_of_the_cations": 0.27, "closest_pair_across_without_hydrogen": {"atoms": "S–O", "angstrom": 2.62}, "hydrogens_on_no_anion": 0, "oxygens_with_two_or_more_hydrogens": 0, "quench_ps": 13.8, "structure_from_learned_potential": {"lattice_angstrom": [[10.97, 0.0, 0.0], [-5.485, 9.5, 0.0], [0.0, 0.0, 23.767]], "sites_fractional": [["W", 0.1905, 0.6955, 0.0592], ["S", 0.8564, 0.3619, 0.992], ["S", 0.856, 0.3633, 0.1231], ["W", 0.3572, 0.0277, 0.0598], ["S", 0.0241, 0.6968, 0.9934], ["S", 0.0229, 0.6934, 0.125], ["W", 0.1913, 0.1958, 0.0603], ["S", 0.8561, 0.8613, 0.9949], ["S", 0.8577, 0.8622, 0.1272], ["W", 0.3571, 0.5294, 0.0609], ["S", 0.024, 0.1942, 0.9938], ["S", 0.0238, 0.1986, 0.1242], ["W", 0.524, 0.862, 0.0606], ["S", 0.1926, 0.5296, 0.9936], ["S", 0.1879, 0.5284, 0.1251], ["W", 0.5226, 0.3632, 0.0601], ["S", 0.1899, 0.0277, 0.9953], ["S", 0.1919, 0.0286, 0.1256], ["W", 0.6902, 0.6961, 0.061], ["S", 0.357, 0.3637, 0.9953], ["S", 0.3562, 0.3618, 0.1265], ["W", 0.8572, 0.0278, 0.0603], ["S", 0.5245, 0.6959, 0.9952], ["S", 0.5236, 0.6964, 0.1274], ["W", 0.6916, 0.1956, 0.0589], ["S", 0.3591, 0.8626, 0.9936], ["S", 0.3562, 0.8617, 0.1256], ["W", 0.857, 0.5293, 0.0583], ["S", 0.524, 0.1967, 0.9952], ["S", 0.5252, 0.1957, 0.124], ["W", 0.023, 0.8613, 0.0604], ["S", 0.6888, 0.5303, 0.994], ["S", 0.6914, 0.5278, 0.125], ["W", 0.0236, 0.3635, 0.0583], ["S", 0.6914, 0.0275, 0.9949], ["S", 0.6915, 0.0308, 0.1263], ["Hf", 0.5852, 0.8803, 0.6996], ["Hf", 0.3448, 0.7268, 0.3511], ["O", 0.6993, 0.089, 0.2753], ["Y", 0.4712, 0.5955, 0.6189], ["O", 0.7921, 0.0508, 0.5675], ["O", 0.7697, 0.5154, 0.5055], ["O", 0.3349, 0.3565, 0.6315], ["O", 0.8144, 0.357, 0.7341], ["O", 0.0633, 0.4132, 0.8646], ["O", 0.5356, 0.7185, 0.5368], ["O", 0.1253, 0.0969, 0.7691], ["Hf", 0.7722, 0.9915, 0.8236], ["O", 0.0545, 0.0477, 0.4055], ["N", 0.8936, 0.1949, 0.7941], ["Hf", 0.1032, 0.9012, 0.5458], ["O", 0.0625, 0.2143, 0.6723], ["O", 0.7263, 0.626, 0.2562], ["Y", 0.7481, 0.7033, 0.5246], ["N", 0.4978, 0.9434, 0.6361], ["O", 0.2529, 0.5683, 0.5954], ["Hf", 0.7826, 0.6873, 0.6673], ["Y", 0.1229, 0.4736, 0.4283], ["O", 0.6615, 0.8301, 0.7727], ["Y", 0.7601, 0.1729, 0.3623], ["O", 0.6472, 0.5546, 0.5963], ["O", 0.8468, 0.5474, 0.6493], ["Hf", 0.9962, 0.4928, 0.2878], ["O", 0.5195, 0.9797, 0.7551], ["O", 0.6099, 0.4904, 0.3816], ["O", 0.4749, 0.9213, 0.4923], ["O", 0.9811, 0.3793, 0.2241], ["Y", 0.1526, 0.188, 0.3308], ["O", 0.8057, 0.4093, 0.3267], ["Y", 0.6171, 0.8593, 0.2839], ["O", 0.0624, 0.6504, 0.424], ["Y", 0.3577, 0.812, 0.5674], ["Hf", 0.7422, 0.4156, 0.5804], ["O", 0.0892, 0.3214, 0.501], ["Y", 0.609, 0.4067, 0.2982], ["Y", 0.1904, 0.1927, 0.4744], ["O", 0.3286, 0.0119, 0.5642], ["O", 0.6308, 0.9734, 0.8756], ["O", 0.6963, 0.7539, 0.4406], ["O", 0.1633, 0.5461, 0.3377], ["O", 0.304, 0.8733, 0.3871], ["O", 0.0703, 0.0835, 0.2421], ["Hf", 0.1099, 0.8527, 0.409], ["Y", 0.0995, 0.2346, 0.8348], ["O", 0.9148, 0.8197, 0.5918], ["O", 0.6909, 0.8063, 0.6469], ["O", 0.4161, 0.213, 0.7444], ["O", 0.415, 0.0911, 0.8763], ["O", 0.5142, 0.5172, 0.8587], ["Y", 0.6322, 0.3669, 0.72], ["Y", 0.4705, 0.604, 0.781], ["Y", 0.8536, 0.209, 0.5005], ["O", 0.7989, 0.0535, 0.4323], ["Hf", 0.1673, 0.6617, 0.7655], ["O", 0.1961, 0.7571, 0.6905], ["Hf", 0.2464, 0.2307, 0.7125], ["O", 0.5701, 0.8815, 0.3729], ["Y", 0.9061, 0.1623, 0.2422], ["O", 0.2328, 0.8816, 0.7875], ["O", 0.2463, 0.0846, 0.6588], ["Y", 0.437, 0.2867, 0.8353], ["N", 0.8359, 0.935, 0.3096], ["Hf", 0.6727, 0.1205, 0.6092], ["O", 0.9901, 0.6259, 0.8026], ["Hf", 0.5405, 0.7989, 0.4563], ["O", 0.381, 0.3472, 0.3128], ["O", 0.3302, 0.6878, 0.8128], ["O", 0.1096, 0.1013, 0.5612], ["O", 0.2416, 0.3444, 0.4038], ["Hf", 0.3907, 0.0233, 0.3223], ["O", 0.2436, 0.2132, 0.8898], ["N", 0.5776, 0.2573, 0.6292], ["Y", 0.8306, 0.5304, 0.4167], ["O", 0.1289, 0.7392, 0.5664], ["O", 0.881, 0.353, 0.4294], ["O", 0.0909, 0.478, 0.7185], ["Y", 0.3501, 0.9836, 0.7039], ["O", 0.3008, 0.3726, 0.7791], ["Y", 0.9559, 0.823, 0.2773], ["O", 0.4571, 0.6392, 0.3135], ["Y", 0.0622, 0.5808, 0.6351], ["O", 0.0278, 0.6744, 0.2651], ["O", 0.6233, 0.5617, 0.7188], ["O", 0.226, 0.002, 0.4681], ["O", 0.9816, 0.2499, 0.3248], ["Hf", 0.848, 0.9141, 0.3928], ["Hf", 0.9252, 0.2695, 0.7147], ["Hf", 0.3825, 0.2058, 0.5948], ["O", 0.9323, 0.9739, 0.8503], ["O", 0.9287, 0.8448, 0.7108], ["Y", 0.861, 0.3964, 0.8238], ["O", 0.9687, 0.8174, 0.4803], ["O", 0.1914, 0.9893, 0.3273], ["O", 0.9187, 0.7641, 0.3678], ["Y", 0.4306, 0.9155, 0.8383], ["O", 0.6601, 0.21, 0.5293], ["O", 0.5354, 0.1522, 0.3793], ["O", 0.7716, 0.0841, 0.6782], ["Y", 0.9113, 0.0028, 0.6299], ["Y", 0.4619, 0.1071, 0.4737], ["Hf", 0.4322, 0.4979, 0.3729], ["O", 0.4051, 0.8687, 0.2848], ["O", 0.4027, 0.2663, 0.5131], ["O", 0.6553, 0.3664, 0.8177], ["Y", 0.1305, 0.3417, 0.5916], ["N", 0.4866, 0.1813, 0.2551], ["N", 0.3681, 0.631, 0.4242], ["Y", 0.0235, 0.8746, 0.7919], ["N", 0.8996, 0.3496, 0.5985], ["O", 0.4348, 0.677, 0.6988], ["H", 0.1375, 0.1108, 0.2117], ["H", 0.4219, 0.1817, 0.2245], ["H", 0.7182, 0.6134, 0.2158], ["H", 0.5535, 0.1547, 0.2359], ["H", 0.1262, 0.4843, 0.8907], ["H", 0.5967, 0.5593, 0.8821], ["H", 0.4662, 0.119, 0.9115], ["H", 0.224, 0.1326, 0.9124]]}, "structure_after_r2scan": {"lattice_angstrom": [[10.97, 0.0, 0.0], [-5.485, 9.5, 0.0], [0.0, 0.0, 23.767]], "sites_fractional": [["W", 0.2354, 0.7508, 0.0595], ["S", 0.9019, 0.4171, 0.9912], ["S", 0.9026, 0.4219, 0.1237], ["W", 0.4037, 0.0835, 0.0602], ["S", 0.0709, 0.7533, 0.9924], ["S", 0.0668, 0.7485, 0.1251], ["W", 0.2355, 0.2509, 0.0598], ["S", 0.9026, 0.9181, 0.9933], ["S", 0.8994, 0.915, 0.1256], ["W", 0.4014, 0.5836, 0.0596], ["S", 0.0688, 0.25, 0.9933], ["S", 0.0688, 0.2526, 0.1251], ["W", 0.569, 0.917, 0.0596], ["S", 0.2356, 0.5846, 0.9931], ["S", 0.2336, 0.5831, 0.1255], ["W", 0.5677, 0.4178, 0.0584], ["S", 0.2358, 0.0821, 0.996], ["S", 0.236, 0.0835, 0.1259], ["W", 0.7342, 0.7512, 0.0585], ["S", 0.3996, 0.4166, 0.9931], ["S", 0.4029, 0.4177, 0.1257], ["W", 0.9025, 0.084, 0.0596], ["S", 0.567, 0.7508, 0.9929], ["S", 0.5687, 0.7503, 0.1259], ["W", 0.7376, 0.2532, 0.0589], ["S", 0.4028, 0.917, 0.9937], ["S", 0.4023, 0.9163, 0.1261], ["W", 0.9022, 0.5848, 0.057], ["S", 0.5691, 0.2505, 0.9934], ["S", 0.5716, 0.2537, 0.1247], ["W", 0.0676, 0.9162, 0.06], ["S", 0.7335, 0.5847, 0.9917], ["S", 0.7363, 0.5842, 0.1231], ["W", 0.0674, 0.4178, 0.0587], ["S", 0.7364, 0.0843, 0.9937], ["S", 0.736, 0.0856, 0.1255], ["Hf", 0.5769, 0.8691, 0.7007], ["Hf", 0.3237, 0.703, 0.3523], ["O", 0.6819, 0.0637, 0.2752], ["Y", 0.4586, 0.5803, 0.6217], ["O", 0.7819, 0.0346, 0.5679], ["O", 0.7543, 0.4985, 0.506], ["O", 0.3226, 0.3422, 0.6318], ["O", 0.7945, 0.334, 0.7324], ["O", 0.0596, 0.4128, 0.8631], ["O", 0.5176, 0.6981, 0.5384], ["O", 0.1182, 0.0893, 0.7706], ["Hf", 0.7625, 0.9829, 0.8257], ["O", 0.0395, 0.0241, 0.4063], ["N", 0.8839, 0.184, 0.7946], ["Hf", 0.0895, 0.8828, 0.5472], ["O", 0.0522, 0.2035, 0.6727], ["O", 0.7052, 0.6, 0.2592], ["Y", 0.7335, 0.6863, 0.5258], ["N", 0.4882, 0.9305, 0.6375], ["O", 0.2383, 0.5527, 0.5986], ["Hf", 0.7709, 0.6752, 0.6681], ["Y", 0.1012, 0.4461, 0.4262], ["O", 0.6507, 0.8201, 0.7756], ["Y", 0.7421, 0.1534, 0.3625], ["O", 0.635, 0.5397, 0.5976], ["O", 0.83, 0.5303, 0.6516], ["Hf", 0.974, 0.4641, 0.2849], ["O", 0.5115, 0.9711, 0.7558], ["O", 0.5916, 0.4672, 0.382], ["O", 0.4565, 0.8989, 0.4935], ["O", 0.9537, 0.3452, 0.2214], ["Y", 0.1349, 0.1629, 0.3316], ["O", 0.7877, 0.3845, 0.3261], ["Y", 0.5986, 0.835, 0.2877], ["O", 0.046, 0.6283, 0.4253], ["Y", 0.3429, 0.7935, 0.57], ["Hf", 0.7285, 0.3995, 0.5809], ["O", 0.0722, 0.3009, 0.5004], ["Y", 0.5892, 0.379, 0.2996], ["Y", 0.1732, 0.171, 0.4751], ["O", 0.3135, 0.9936, 0.5664], ["O", 0.6234, 0.9719, 0.8781], ["O", 0.679, 0.7348, 0.4419], ["O", 0.1412, 0.5275, 0.3358], ["O", 0.2871, 0.8523, 0.3878], ["O", 0.0571, 0.0621, 0.2412], ["Hf", 0.0931, 0.8303, 0.4112], ["Y", 0.0926, 0.2301, 0.8339], ["O", 0.9022, 0.8025, 0.5934], ["O", 0.6781, 0.792, 0.6473], ["O", 0.4071, 0.2042, 0.744], ["O", 0.4165, 0.0911, 0.8789], ["O", 0.5135, 0.5101, 0.8586], ["Y", 0.621, 0.3571, 0.7177], ["Y", 0.4593, 0.5952, 0.7821], ["Y", 0.837, 0.1881, 0.4999], ["O", 0.7877, 0.0373, 0.431], ["Hf", 0.1594, 0.6571, 0.7657], ["O", 0.1872, 0.7481, 0.6903], ["Hf", 0.2371, 0.2212, 0.7122], ["O", 0.5515, 0.8594, 0.3748], ["Y", 0.889, 0.1333, 0.2442], ["O", 0.2261, 0.8759, 0.7882], ["O", 0.2316, 0.0709, 0.6602], ["Y", 0.431, 0.2802, 0.8334], ["N", 0.8232, 0.9142, 0.3106], ["Hf", 0.6618, 0.105, 0.6092], ["O", 0.9798, 0.6224, 0.8007], ["Hf", 0.5188, 0.7733, 0.4579], ["O", 0.3624, 0.3225, 0.313], ["O", 0.3194, 0.6802, 0.8153], ["O", 0.0979, 0.0841, 0.5626], ["O", 0.2223, 0.3198, 0.4034], ["Hf", 0.3712, 0.9987, 0.3226], ["O", 0.2396, 0.2125, 0.8902], ["N", 0.5615, 0.2409, 0.6287], ["Y", 0.8132, 0.5089, 0.4174], ["O", 0.1132, 0.7205, 0.5677], ["O", 0.8614, 0.3311, 0.4289], ["O", 0.0719, 0.4672, 0.7232], ["Y", 0.3435, 0.9747, 0.7027], ["O", 0.2914, 0.3649, 0.7791], ["Y", 0.9404, 0.798, 0.2806], ["O", 0.4364, 0.6152, 0.3143], ["Y", 0.0466, 0.5659, 0.6373], ["O", 0.9987, 0.6412, 0.2592], ["O", 0.6084, 0.5512, 0.719], ["O", 0.2112, 0.9806, 0.4696], ["O", 0.9663, 0.2321, 0.3247], ["Hf", 0.8321, 0.893, 0.3942], ["Hf", 0.9126, 0.2541, 0.7145], ["Hf", 0.3659, 0.1893, 0.5947], ["O", 0.9235, 0.9669, 0.8523], ["O", 0.915, 0.8367, 0.7115], ["Y", 0.8553, 0.3909, 0.8196], ["O", 0.9531, 0.7983, 0.4817], ["O", 0.1707, 0.9622, 0.3265], ["O", 0.9018, 0.7397, 0.3695], ["Y", 0.4225, 0.9093, 0.8378], ["O", 0.6465, 0.192, 0.5298], ["O", 0.5169, 0.1319, 0.3785], ["O", 0.7616, 0.0679, 0.6784], ["Y", 0.9024, 0.9885, 0.6311], ["Y", 0.4464, 0.0862, 0.4747], ["Hf", 0.4135, 0.4741, 0.3731], ["O", 0.3872, 0.845, 0.2858], ["O", 0.3864, 0.2458, 0.5125], ["O", 0.6495, 0.3618, 0.8178], ["Y", 0.1142, 0.3277, 0.5909], ["N", 0.4653, 0.1543, 0.2536], ["N", 0.3477, 0.6055, 0.4244], ["Y", 0.014, 0.8671, 0.7918], ["N", 0.8873, 0.3341, 0.6003], ["O", 0.4227, 0.6671, 0.7008], ["H", 0.1356, 0.0967, 0.2155], ["H", 0.4001, 0.1528, 0.2228], ["H", 0.7053, 0.5882, 0.2189], ["H", 0.5331, 0.1279, 0.2351], ["H", 0.1376, 0.4987, 0.8774], ["H", 0.6094, 0.5482, 0.8708], ["H", 0.4976, 0.1262, 0.9033], ["H", 0.2223, 0.1246, 0.9061]]}, "definitions": "The barrier for holes is the channel's valence edge less the insulator's, and that for electrons is the insulator's conduction edge less the channel's. By our own rule, the glass's valence edge passes over one filled level for every 20 anions, which in oxides usually puts it 0.2 to 0.7 eV under the highest, and with nitrogen can put it further. Its conduction edge passes over up to as many empty levels that are spread over fewer than ten atoms.", "run_times": ["r²SCAN and HSE06 on the channel in our DFT code, 2 runs (3 to 12 atoms): 22 to 28 s each on 16 vCPUs (AMD EPYC, Intel Xeon).", "melt, quench and vibrations of the glass with PET-MAD, 6 runs (97 atoms): 1,439 to 2,413 s each on 4 vCPUs (AMD EPYC).", "r²SCAN relaxation of the glass in our DFT code, 6 runs (97 atoms): 101 to 722 s each on 16 vCPUs (AMD EPYC, Intel Xeon).", "levels of the glass in our DFT code, once with HSE06 and twice with dielectric-dependent PBE0, 6 runs (97 atoms): 387 to 1,169 s each on 16 vCPUs (AMD EPYC, Intel Xeon).", "melt and quench of the film with PET-MAD, 16 runs (122 atoms): 1,320 to 3,031 s each on 4 vCPUs (AMD EPYC).", "relaxation of the sheet on the film with PET-MAD and D3, 16 runs (158 atoms): 363 to 605 s each on 4 vCPUs (AMD EPYC).", "r²SCAN+rVV10 relaxation of the stack in our DFT code, 15 runs (158 atoms): 81 to 156 s each on 16 vCPUs (AMD EPYC, Intel Xeon).", "r²SCAN+rVV10 relaxation of the stack in our DFT code, with no result as it stopped with an error, 2 runs: 309 to 461 s each on 16 vCPUs (AMD EPYC)."]}